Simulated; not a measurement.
{"material": "amorphous Si₇₀B₁₈K₁₂ oxide", "family": "silicate glasses and oxynitrides", "design": {"base": "Si", "second": "B", "second_percent": 18, "third": "K", "third_percent": 12, "fourth": null, "fourth_percent": 0, "nitrogen": 0}, "nominal_atomic_percent": {"B": 6.59, "K": 4.4, "O": 63.37, "Si": 25.64}, "method": "One cell of this glass, which learned potentials quenched from the melt and DFT then relaxed. One cell's values scatter about the glass's. Springs kept the hot anions from pairing. So fast a quench leaves more disorder than a real glass has, and the composition may really crystallise or unmix. VASP then calculated the cells in r²SCAN+rVV10 at one k-point, without spin. A cell counts as relaxed if no force is over 0.15 eV/Å. A learned potential proposes how the ions follow a strain or a field, and directions in which it slides are pinned. That can leave one cell's modulus a fifth too high. The moduli are Voigt's averages, an upper bound. Neighbours are counted within 1.32 times the cation's usual distance to its three nearest anions, and their means are over the cations. The mean bond length averages each kind of bond's median. The formation energy is from the elements' crystals and molecules, whose runs had their own cutoff and k-meshes, with no correction. The electrons' responses are plain r²SCAN's. The spectrum is of independent electrons on a finer mesh, with the empty bands raised by HSE06's shift. Tauc's line is fitted where α is 30,000 to 200,000 per cm, and no gap is given where it ends well below the cells' lowest transitions. The index is at 633 nm, from ε∞ in a finite field, with that spectrum's dispersion.", "check_against_measurements": {"summary": "Against measurements on dense films and bulk glasses of oxides and oxynitrides, this method's mean error, and its root-mean-square error in a change, were: density 1% low and 5% (45 cases); Young's modulus 18% low and 21% (29 cases); index 1% high and 3% (34 cases); dielectric constant κ 3% low and 37% (76 cases); Tauc gap 13% low and 23% (31 cases, and 1 with no value). Over amorphous materials of all sorts, they were 1% high and 2% for 50 bond lengths, and 1% high and 13% for 53 coordination numbers. No formation energy or thermal conductivity was compared.", "properties": {"density": {"bar": "met", "least_change_taken_as_resolved": "12%"}, "Young's modulus": {"bar": "missed, with an error in a change of 21% (23% among films), against a bar of 11% and 64% for predicting no change", "least_change_taken_as_resolved": "26%"}, "refractive index": {"bar": "missed, with an error in a change of 4.1% among films, against a bar of 3.5% and 19% for predicting no change", "least_change_taken_as_resolved": "7%"}, "dielectric constant κ": {"bar": "missed, with an error in a change of 37% (45% among films), against a bar of 15% and 90% for predicting no change", "least_change_taken_as_resolved": "57%"}, "Tauc gap": {"bar": "missed, with an error in a change of 23%, against a bar of 9% and 39% for predicting no change", "least_change_taken_as_resolved": "26%"}, "mean bond length": {"bar": "missed, with an error in a change of 2.7% among films, against a bar of 2% and 22% for predicting no change", "least_change_taken_as_resolved": "4%"}, "mean coordination number": {"bar": "missed, with an error in a change of 13% (15% among films), against a bar of 10% and 69% for predicting no change", "least_change_taken_as_resolved": "17%"}}}, "atoms_in_the_cell": {"B": 6, "K": 4, "O": 63, "Si": 26}, "density_g_per_cm3": 2.235, "youngs_modulus_gpa": 52.979, "mean_coordination": 4.25, "mean_bond_length_angstrom": 1.843, "formation_energy_ev_per_atom": -2.853, "static_dielectric_constant": 4.311, "refractive_index": 1.475, "tauc_gap_ev": 7.492, "bulk_modulus_gpa": 40.337, "shear_modulus_gpa": 20.677, "electronic_dielectric_constant": 2.151, "hse06_gap_between_levels_at_gamma_ev": 5.575, "failures": [], "structure_from_the_learned_potential": {"cubic_cell_side_angstrom": 11.42, "positions_angstrom": {"B": [[5.123, 6.235, 3.682], [8.188, 0.821, 2.667], [7.38, 5.702, 2.77], [5.935, 2.614, 0.126], [4.321, 8.084, 4.82], [5.691, 1.236, 2.155]], "K": [[9.575, 3.037, 9.743], [11.375, 11.373, 7.352], [0.245, 5.0, 7.446], [6.794, 8.871, 1.801]], "O": [[6.469, 6.08, 3.73], [3.969, 2.434, 5.996], [4.746, 0.725, 2.986], [0.591, 2.853, 8.733], [10.935, 9.18, 10.394], [9.112, 1.455, 3.407], [5.416, 1.604, 0.873], [1.708, 5.681, 2.436], [2.677, 10.538, 3.293], [4.951, 5.996, 11.316], [1.686, 10.061, 0.335], [6.197, 3.826, 0.684], [2.029, 8.172, 2.552], [0.02, 1.355, 4.851], [10.701, 10.252, 3.144], [11.133, 7.105, 3.31], [7.687, 7.463, 8.583], [7.94, 4.286, 5.68], [4.398, 5.945, 2.552], [7.149, 6.071, 1.465], [4.036, 9.447, 1.278], [10.92, 8.742, 5.404], [9.513, 8.879, 1.178], [3.923, 8.818, 5.883], [3.35, 4.886, 6.699], [5.314, 7.91, 9.637], [0.135, 0.638, 10.051], [6.947, 1.358, 2.642], [3.044, 7.877, 10.922], [9.073, 1.947, 6.288], [9.793, 6.091, 5.224], [9.309, 7.133, 10.701], [2.58, 1.155, 1.552], [8.518, 5.087, 3.163], [3.527, 10.601, 7.742], [3.48, 6.046, 9.083], [0.907, 2.861, 2.664], [2.626, 1.174, 9.412], [2.474, 1.483, 4.143], [5.905, 9.168, 7.443], [9.563, 11.2, 5.291], [7.351, 5.477, 10.309], [0.17, 7.267, 0.775], [4.538, 6.749, 4.834], [6.239, 2.37, 10.241], [5.104, 11.279, 5.906], [5.471, 6.466, 7.467], [3.098, 3.751, 1.524], [8.478, 11.108, 1.94], [1.484, 10.213, 9.301], [10.873, 11.073, 0.652], [5.339, 1.467, 7.964], [6.511, 2.089, 5.699], [10.124, 3.421, 4.561], [1.511, 3.455, 5.393], [8.952, 8.566, 4.142], [3.903, 10.396, 10.295], [7.425, 3.026, 8.002], [3.488, 4.259, 4.085], [4.502, 8.69, 3.592], [5.054, 4.047, 8.526], [1.291, 2.669, 11.306], [9.483, 5.397, 8.692]], "Si": [[6.142, 7.755, 8.245], [9.99, 9.862, 4.551], [3.255, 9.187, 2.673], [1.911, 2.621, 1.358], [3.117, 9.455, 11.345], [3.115, 3.734, 5.569], [0.43, 10.536, 10.732], [1.174, 1.897, 9.821], [0.89, 7.071, 2.217], [3.123, 4.923, 2.638], [1.106, 2.366, 4.219], [6.418, 5.363, 0.187], [2.884, 11.004, 9.17], [4.354, 5.359, 7.89], [9.822, 1.584, 4.86], [5.981, 2.75, 8.709], [4.168, 6.944, 10.257], [10.185, 7.504, 4.543], [9.137, 4.679, 4.642], [3.125, 0.618, 2.968], [7.749, 2.862, 6.413], [4.644, 9.973, 6.778], [9.954, 10.366, 1.711], [8.539, 6.341, 9.483], [10.364, 8.083, 0.011], [5.183, 1.425, 6.339]]}}, "structure_relaxed_by_dft": {"cubic_cell_side_angstrom": 11.334, "positions_angstrom": {"B": [[5.266, 6.173, 3.697], [7.919, 0.664, 2.777], [7.485, 5.743, 2.738], [5.866, 2.55, 0.116], [4.269, 7.973, 4.828], [5.425, 1.274, 2.183]], "K": [[9.536, 2.835, 9.444], [1.324, 0.779, 6.739], [0.434, 5.213, 7.613], [6.629, 8.781, 1.527]], "O": [[6.628, 6.178, 3.727], [3.756, 2.311, 5.949], [4.415, 1.043, 3.055], [0.727, 2.834, 8.508], [10.781, 9.16, 10.28], [8.732, 1.216, 3.714], [5.265, 1.582, 0.856], [1.964, 5.752, 2.197], [2.563, 10.592, 3.484], [4.928, 5.936, 11.271], [1.577, 10.004, 0.333], [6.18, 3.751, 0.686], [1.871, 8.261, 2.595], [11.122, 1.355, 4.769], [10.59, 10.225, 3.144], [11.135, 6.75, 3.201], [7.648, 7.369, 8.5], [8.097, 4.089, 5.456], [4.606, 5.724, 2.587], [7.179, 6.021, 1.424], [3.897, 9.567, 1.4], [11.168, 8.496, 5.212], [9.453, 8.764, 1.2], [3.851, 8.678, 5.914], [3.278, 4.794, 6.688], [5.276, 7.853, 9.586], [0.167, 0.747, 10.02], [6.683, 1.169, 2.676], [3.058, 7.836, 10.98], [8.929, 1.752, 6.297], [9.873, 5.976, 5.312], [9.249, 7.041, 10.599], [2.271, 1.131, 1.545], [8.64, 5.135, 3.091], [3.518, 10.524, 7.709], [3.401, 6.024, 9.063], [0.728, 3.067, 2.483], [2.671, 1.191, 9.336], [2.043, 1.727, 4.081], [5.887, 9.081, 7.382], [9.57, 10.727, 5.493], [7.281, 5.396, 10.196], [0.22, 7.235, 0.688], [4.624, 6.669, 4.823], [6.214, 2.296, 10.147], [5.037, 11.158, 5.816], [5.4, 6.375, 7.445], [3.156, 3.614, 1.553], [8.327, 10.95, 1.982], [1.442, 10.193, 9.216], [10.668, 11.033, 0.618], [5.296, 1.439, 7.853], [6.365, 2.13, 5.573], [10.459, 3.627, 4.253], [1.305, 3.541, 5.442], [9.064, 8.309, 4.134], [3.862, 10.315, 10.277], [7.313, 3.068, 7.846], [3.358, 4.253, 4.104], [4.349, 8.615, 3.613], [4.944, 3.988, 8.549], [1.351, 2.827, 11.117], [9.427, 5.277, 8.595]], "Si": [[6.103, 7.665, 8.188], [10.093, 9.558, 4.529], [3.11, 9.258, 2.787], [1.812, 2.679, 1.313], [3.04, 9.432, 0.019], [2.923, 3.666, 5.537], [0.362, 10.521, 10.612], [1.229, 1.962, 9.708], [0.962, 7.009, 2.11], [3.231, 4.838, 2.601], [0.569, 2.709, 4.134], [6.399, 5.284, 0.196], [2.872, 10.921, 9.139], [4.262, 5.289, 7.876], [9.598, 0.971, 5.044], [5.92, 2.717, 8.629], [4.133, 6.897, 10.236], [10.32, 7.263, 4.478], [9.296, 4.648, 4.522], [2.8, 0.798, 3.04], [7.676, 2.786, 6.282], [4.61, 9.864, 6.732], [9.821, 10.279, 1.703], [8.489, 6.23, 9.386], [10.287, 8.022, 11.311], [5.073, 1.404, 6.235]]}}, "run_times": ["melt and quench on the learned potential PET-MAD-S 1.6 (with VASP's single points, to correct its pressure), 6 runs (97 to 103 atoms): 3,083 to 6,621 s each on 4 vCPUs (AMD EPYC, Intel Xeon).", "r²SCAN+rVV10 relaxation in VASP, 6 runs (97 to 103 atoms): 644 to 1,816 s each on 16 vCPUs (AMD EPYC, Intel Xeon).", "r²SCAN response to a field in VASP, 4 runs (99 to 103 atoms): 1,399 to 2,170 s each on 16 vCPUs (AMD EPYC).", "r²SCAN response to a field in VASP (again, by damped steps, as the Born charges had missed their sum rule), 3 runs (99 to 103 atoms): 1,610 to 2,695 s each on 16 vCPUs (AMD EPYC, Intel Xeon).", "r²SCAN+rVV10 force constants in VASP, 4 runs (99 to 103 atoms): 565 to 965 s each on 16 vCPUs (AMD EPYC, Intel Xeon).", "r²SCAN+rVV10 elastic constants in VASP, 6 runs (97 to 103 atoms): 777 to 1,442 s each on 16 vCPUs (AMD EPYC, Intel Xeon).", "HSE06 levels in VASP, 4 runs (99 to 103 atoms): 167 to 363 s each on 16 vCPUs (AMD EPYC, Intel Xeon).", "r²SCAN optical spectrum in VASP, 4 runs (99 to 103 atoms): 369 to 1,065 s each on 16 vCPUs (AMD EPYC, Intel Xeon)."]}